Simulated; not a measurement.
{"formula": "CaMn2O4", "space_group": "Pbcm", "property": "refractive index and optical absorption", "method": {"name": "r²SCAN+U by independent particles, moved to HSE06's gap, without excitons, local fields, phonons or spin–orbit coupling", "program": "dft", "known_error": "We have no test on magnets, and in our tests on 54 other crystals with direct gaps over 1.2 eV, it missed the refractive index measured below the gap by 3% on average."}, "notes": ["In a magnet one shift for all transitions is crude, and those within an ion's own shell, which colour many such crystals, are missing.", "The onsets share the error of HSE06's gap. In our tests on 44 magnetic insulators of 3d metals, HSE06 missed the measured gap, mostly an edge of absorption, by 0.7 eV on average, and was usually too wide.", "The remaining notes are on the crystal's structure and ground state.", "In our tests on oxides, the gap in r²SCAN with a U missed measured ones by 0.5 eV on average, and was about as often too wide as too narrow.", "r²SCAN+U can choose the wrong magnetic order, or give one to a crystal that really has none."], "structure": {"cell": {"a": 3.162, "b": 9.994, "c": 9.696}, "sites": [["Ca", "4d", 0.1815, 0.1478, 0.25], ["Mn", "8e", 0.2984, 0.6126, 0.5684], ["O", "4c", 0.093, 0.25, 0], ["O", "4d", 0.3099, 0.8152, 0.25], ["O", "8e", 0.3015, 0.5275, 0.1079]], "relaxed_in": "r²SCAN+U (U = 1.7 eV on Mn)", "starting_structure": "a measured one from the Crystallography Open Database"}, "values": {"refractive_index_at_long_wavelengths": 2.17, "electronic_permittivity": 4.69, "refractive_index_at_589_nm": 2.25, "refractive_index_at_589_nm_by_polarisation": {"along a": 2.19, "along b": 2.28, "along c": 2.28}, "birefringence_at_long_wavelengths": 0.095, "birefringence_at_589_nm": 0.093, "abbe_number": 17, "onset_of_direct_absorption_at_1_per_μm_eV": 3.69, "onset_above_band_gap_eV": 0.04, "onset_of_direct_absorption_at_10_per_μm_eV": 3.93, "direct_absorption_at_589_nm_per_μm": 0, "efficiency_of_an_ideal_solar_cell_0.5_μm_thick_by_direct_absorption_percent": 0.6}, "measured": ["Measured: refractive index 2.07 (marokite, at 589 nm, least principal value).", "Measured: refractive index 2.42 (marokite, at 589 nm, greatest principal value, approximate).", "Measured: refractive index 2.1 (marokite, single crystal, at 589 nm, least principal value, approximate value).", "Measured: refractive index 2.42 (marokite, single crystal, at 589 nm, middle principal value, approximate value).", "Measured: refractive index 2.42 (marokite, single crystal, at 589 nm, greatest principal value, approximate value)."], "ground_state": {"method": "r²SCAN+U", "program": "dft", "energy_above_hull_meV_per_atom": 0, "magnetic_order": "antiferromagnetic"}, "notes_on_the_results": {"notes": ["Every transition is moved up by 1.38 eV, which makes the least direct gap 3.65 eV, as in HSE06. That is also its band gap.", "The transition across r²SCAN+U's least direct gap is weak: its Kane energy 2|p|²/m is 0.23 eV, as a mean over polarisations (0.00 along a, 0.68 along b and 0.00 along c). The first transition at that point whose mean Kane energy is 1 eV or more lies 0.83 eV higher.", "Some polarisation reaches 1 per μm at 3.65 eV, and at 3.85 eV all of them do, a spread of 0.21 eV. By axis, it is first reached at 3.82 eV along a, 3.65 eV along b and 3.85 eV along c.", "Up to 11 eV, the mean ε₂, smoothed, has peaks of 4.2 at 4.1 eV, 3.6 at 5.1 eV, 5.9 at 6.6 eV and 4.6 at 7.9 eV."]}, "run_times": {"this_property": ["HSE06 single point (56 atoms, 16 k-points, spin-polarised): 57 s on 32 vCPUs (AMD EPYC).", "r²SCAN+U single point with independent-particle optics, 2 runs (56 atoms, 72 k-points, spin-polarised): 99 s (1 k-point for the optics, 194 empty bands) and 71 min (263 empty bands) on 16 vCPUs (AMD EPYC).", "Together these used 20 vCPU-hours."]}}